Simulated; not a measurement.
{"formula": "CH7ClCuN2O6", "space_group": "Pnma", "property": "magnetic ordering temperature, exchange couplings and magnons", "method": {"name": "r²SCAN+U+rVV10 (U = 3 eV on Cu) fit to collinear orders' energies, with a classical Monte Carlo", "program": "The DFT code and UppASD 6.0.2", "known_error": "Our tests had too few crystals with such spins to give its error."}, "notes": ["The couplings are from the energies of collinear orders, with the relaxed crystal held. 15 runs were made, in cells of up to 144 atoms. The k-meshes have 8 to 18 points.", "Without a U, this fit gave KCuF₃ five times its measured temperature, so with spins on Cu its temperatures may be far too high.", "The Curie–Weiss temperature is much rougher than an ordering temperature, and can have the wrong sign where couplings compete.", "A coupling's neighbours are the number of such pairs that an atom of its first site has, on average.", "With the same couplings, quantum spins S would have mean-field and Curie–Weiss temperatures (S + 1)/S times as large as these classical ones.", "With a U the couplings and magnons may still be too strong. Classical spins order too low, which can hide that in the temperature.", "The remaining notes are on the crystal's structure and ground state.", "In our tests on ten oxides and oxychlorides of divalent Cu, the gap in r²SCAN with a U missed measured ones by 0.4 eV on average, and was from 1.0 too narrow to 0.4 too wide.", "r²SCAN+U+rVV10 can choose the wrong magnetic order, or give one to a crystal that really has none."], "values": {"neel_temperature_K": 7.2, "mean_field_temperature_K": 16, "curie_weiss_temperature_K": 6.1, "model_keeps_the_order": true, "magnon_bandwidth_meV": null, "mean_spins_with_what_they_induce_μB": {"Cu": 1.0}, "chief_couplings": [{"pair": "Cu–Cu", "distance_Å": 4.56, "neighbours": 2, "spins": "parallel", "J_meV": 1.64}, {"pair": "Cu–Cu", "distance_Å": 5.75, "neighbours": 2, "spins": "opposed", "J_meV": -0.52}, {"pair": "Cu–Cu", "distance_Å": 7.29, "neighbours": 4, "spins": "opposed", "J_meV": -0.06}, {"pair": "Cu–Cu", "distance_Å": 7.29, "neighbours": 2, "spins": "parallel", "J_meV": -0.01}, {"pair": "Cu–Cu", "distance_Å": 7.7, "neighbours": 2, "spins": "parallel", "J_meV": -0.19}]}, "structure": {"cell": {"a": 7.287, "b": 7.703, "c": 12.218}, "sites": [["Cu", "4c", 0.1805, 0.25, 0.1379], ["C", "4c", 0.3191, 0.25, 0.3536], ["O", "4c", 0.3735, 0.25, 0.2554], ["O", "4c", 0.4234, 0.25, 0.0005], ["O", "4c", 0.4287, 0.25, 0.4334], ["O", "4c", 0.4906, 0.25, 0.8109], ["O", "8d", 0.232, 0.0964, 0.8772], ["N", "8d", 0.1823, 0.5059, 0.1303], ["H", "4c", 0.1717, 0.25, 0.3714], ["H", "8d", 0.0809, 0.5593, 0.1767], ["H", "8d", 0.1615, 0.5492, 0.0524], ["H", "8d", 0.1973, 0.0576, 0.6571], ["Cl", "4c", 0.3428, 0.25, 0.8916]], "relaxed_in": "r²SCAN+U+rVV10 (U = 3 eV on Cu)", "starting_structure": "a measured one from the Crystallography Open Database"}, "ground_state": {"method": "r²SCAN+U+rVV10", "program": "dft", "energy_above_hull_meV_per_atom": 461, "magnetic_order": "antiferromagnetic"}, "notes_on_the_results": {"notes": ["They are fitted to E = −Σ J e·e over pairs of unit vectors, so a positive J favours parallel spins. There are 7 couplings, out to 9.0 Å, which take in those of longer bonds. Of the couplings, 2 are too small to tell from none, and taken as none. The fit misses the energies by 0.00 meV per spin, where those energies span 4.3 meV per spin.", "All of one atom's couplings add up to: Cu +4.18 meV. In such a sum each counts as positive where it favours this order. In the model, parallel spins lie 1.3 meV per spin above this order, with the structure held.", "Cooled in UppASD, the model ends in a spiral or canted state, 0.01 meV per spin below this order. That gain is only 0.4% of the cooled state's energy. In that state the Cu–Cu pairs at 5.75 Å that are opposed in this order have a mean cosine of −0.87, and the Cu–Cu pairs at 7.70 Å that are parallel in this order have a mean cosine of +0.50. That is so near to this order that it counts as the same.", "Since this order isn't stable in the model, it has no magnons."]}, "run_times": {"this_property": ["r²SCAN+U+rVV10 single point, 15 runs (spin-polarised): from 19 s (72 atoms, 18 k-points) to 66 s (144 atoms, 12 k-points) on 16 vCPUs (AMD EPYC), summing to 9.3 min.", "UppASD, classical Heisenberg Monte Carlo temperature scan with the model's ground state (4 spins and 24 couplings per cell, supercells of some thousands of spins): 35 s on 16 vCPUs (AMD EPYC).", "Together these used 2.6 vCPU-hours."]}}